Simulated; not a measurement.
{"formula": "SnSiSe3", "space_group": "P-31m", "property": "one free layer's structure and bands, and the energy to peel it off the crystal", "method": {"name": "r²SCAN+rVV10", "program": "dft", "known_error": "In our tests its exfoliation energies lay within the wide scatter of measurements for three crystals and 35% under the one measurement for a fourth, and of gapless layers only graphene has been compared, whose work function it put 0.3 eV too low."}, "notes": ["The layer's values leave out spin–orbit coupling.", "The shortest contact between the crystal's layers is Se–Se.", "The layer was relaxed with about 14 Å of vacuum between its images, keeping its symmetry, and wasn't tested for distortions or unstable vibrations. Its cell is converged to about 0.3% by its stress, with any steps made between relaxations in fixed cells.", "The space group and the ground state are the bulk crystal's, as are the sizes of the errors in the later notes, though their warnings about the method hold for the layer too."], "caution": "Some of these results are doubtful; see the notes after them.", "values": {"exfoliation_energy_meV_per_Å2": 19.2, "exfoliation_energy_meV_per_atom": 73, "exfoliation_energy_from_a_better_stacking_meV_per_Å2": 20.1, "layer_band_gap_eV": 0.0, "layer_states_at_fermi_level_per_eV_per_atom": 0.5, "layer_work_function_eV": 5.15, "layer_magnetic_order": "none", "layer_thickness_between_outermost_nuclei_Å": 3.67, "layer_strain_when_freed_percent": 0.0, "layer_spacing_in_the_crystal_Å": 6.76, "shortest_contact_between_layers_Å": 3.76}, "structure": {"free_layer": {"layer_group_in_its_standard_setting": "p-31m", "cell": {"a": 6.608, "b": 6.608, "gamma": 120.0}, "columns": ["element", "x", "y", "height_Å"], "atoms": [["Sn", 0.3333, 0.6667, 0.0], ["Sn", 0.6667, 0.3333, 0.0], ["Si", 0.0, 0.0, -1.148], ["Si", 0.0, 0.0, 1.148], ["Se", 0.0, 0.3278, -1.837], ["Se", 0.3278, 0.0, -1.837], ["Se", 0.6722, 0.6722, -1.837], ["Se", 0.0, 0.6722, 1.837], ["Se", 0.3278, 0.3278, 1.837], ["Se", 0.6722, 0.0, 1.837]], "relaxed_in": "r²SCAN+rVV10"}, "bulk_crystal": {"cell": {"a": 6.608, "c": 6.759}, "sites": [["Sn", "2c", "1/3", "2/3", 0], ["Si", "2e", 0, 0, 0.1704], ["Se", "6k", 0.3285, 0, 0.2726]], "relaxed_in": "r²SCAN+rVV10", "starting_structure": "a calculated one from the Alexandria database"}}, "ground_state": {"method": "r²SCAN+rVV10", "program": "dft", "energy_above_hull_meV_per_atom": 49, "magnetic_order": "none"}, "notes_on_the_results": {"notes": ["By an estimate from runs of rigid layers, the crystal would gain 0.9 meV/Å² by sliding its layers to another stacking."]}, "run_times": {"this_property": ["r²SCAN+rVV10 single point, 5 runs (10 atoms, 810 k-points): 9 to 59 s each on 16 vCPUs (Intel Xeon), summing to 2.5 min.", "r²SCAN+rVV10 single point, 2 runs (10 atoms, 81 k-points, cell with vacuum): 13 to 39 s each on 4 vCPUs (Intel Xeon).", "r²SCAN+rVV10 relaxation in a fixed cell (10 atoms, 81 k-points, cell with vacuum, 5 steps): 25 s on 16 vCPUs (Intel Xeon).", "r²SCAN+rVV10 single point with band energies (10 atoms, 81 k-points, bands at 54 k-points, cell with vacuum): 34 s on 16 vCPUs (Intel Xeon).", "Together these used 59 vCPU-minutes."]}}